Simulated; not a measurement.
{"formula": "TaNb2C3", "space_group": "C2/m", "property": "surface energy and work function", "of": {"face": "(1 0 -1)", "termination": "TaNb2C3, with TaNb2C3 at 2.24 Å beneath it as cut"}, "method": {"name": "r²SCAN on a slab", "program": "dft", "known_error": "In our r²SCAN tests, work functions were 0.2 eV too low on average and up to 0.7 (37 faces of 16 crystals), and five elements' mean surface energies within 21% of measurement; compounds' are untested."}, "notes": ["The surface stress is rough: in our test on one face of a metal, it went from 0.8 to 1.9 N/m with the mesh and the thickness.", "The cut breaks 20.0 Ta–Nb (3.16 to 3.17 Å), 16.6 Nb–Nb (3.16 to 3.18 Å), 13.3 Nb–C (2.24 to 2.25 Å), 6.7 Ta–C (2.22 Å) and 3.3 Ta–Ta (3.17 Å) bonds per nm², for the two new faces together.", "The slab is bare and stoichiometric. A learned potential (PET-OMat) chose its cut and starting positions, from which r²SCAN relaxed it. A reconstruction may have been missed, and no other thickness was tried.", "The values leave out spin–orbit coupling."], "structure": {"cell": {"a": 5.48, "b": 9.494, "c": 5.483, "beta": 109.47}, "sites": [["Ta", "4g", 0, 0.3339, 0], ["Nb", "2a", 0, 0, 0], ["Nb", "2d", 0, 0.5, 0.5], ["Nb", "4h", 0, 0.1653, 0.5], ["C", "4i", 0.2535, 0, 0.753], ["C", "8j", 0.2498, 0.3318, 0.7531]], "relaxed_in": "r²SCAN", "starting_structure": "a calculated one from the Alexandria database", "slab": {"atoms": 60, "thickness_A": 11.2, "surface_cell": {"a": 6.33, "b": 9.49, "gamma": 90.0}}}, "values": {"surface_energy_J_per_m2": 1.61, "work_function_eV": 3.61, "tensile_surface_stress_averaged_over_directions_N_per_m": 4.3, "outer_atoms_move_out_from_slab_middle_A": {"C": 0.05, "Nb": -0.13, "Ta": -0.14}}, "ground_state": {"method": "r²SCAN", "program": "dft", "energy_above_hull_meV_per_atom": 13, "magnetic_order": "none"}, "notes_on_the_results": {"notes": ["The remaining notes are on the crystal's structure and ground state.", "Another structure of this formula, one from our own calculations in space group P6_3/mcm, lies 7 meV per atom below the crystal."]}, "run_times": {"this_property": ["The learned potential PET-OMat, first guess at the structure, which DFT may not use (12 atoms): 7 s on 4 vCPUs (AMD EPYC).", "The learned potential PET-OMat, screening and relaxations of candidate slabs, 3 runs (at most 112 atoms): from 22 s (1 face) to 2.9 min (17 faces) on 16 vCPUs, summing to 4.0 min.", "r²SCAN relaxation in a fixed cell, 2 runs (cell with vacuum): 73 s (48 atoms, 28 k-points, 5 steps) and 1.7 min (60 atoms, 24 k-points, 8 steps) on 16 vCPUs (Intel Xeon).", "r²SCAN single point, 3 runs: from 77 s (24 atoms, 780 k-points) to 91 s (60 atoms, 54 k-points, cell with vacuum) on 16 vCPUs (Intel Xeon), summing to 4.1 min.", "r²SCAN single point (12 atoms, 1,566 k-points): 52 s on 16 vCPUs (AMD EPYC).", "r²SCAN single point (60 atoms, 56 k-points, cell with vacuum): 5 s on one H100 GPU.", "r²SCAN single point (12 atoms, 1,624 k-points): 1.8 min on 4 vCPUs (Intel Xeon 6975P-C).", "r²SCAN relaxation in a fixed cell (60 atoms, 30 k-points, cell with vacuum, 7 steps): 2.6 min on 16 vCPUs (Intel Xeon).", "Together these used 4.0 vCPU-hours and 5 s of an H100.", "These runs were for 3 cuts of its faces together."]}}